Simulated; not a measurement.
{"material": "amorphous Si₈₃Zr₁₇ oxide", "nominal_atomic_percent": {"O": 66.67, "Si": 27.67, "Zr": 5.67}, "how_its_cells_were_made": "The learned potential PET-MAD-S 1.6 cooled 6 melts of about 101 atoms (starting temperature 4100 to 4500 K) at 89 to 99 K/ps, with its pressure corrected to DFT's, to 45% of their starting temperature, and then to 300 K in a few ps. VASP, in r²SCAN+rVV10 without spin, then relaxed each glass's atoms and volume at 0 K. Springs kept the hot anions from pairing. So fast a quench leaves more disorder than a real glass has, and the composition may really crystallise or unmix.", "cell": "Number 4 of 6. One cell's values scatter about the glass's.", "atoms_in_the_cell": {"O": 68, "Si": 28, "Zr": 6}, "structure": {"method": "A learned potential's quench, last relaxed in r²SCAN+rVV10 by our DFT code.", "cubic_cell_side_angstrom": 11.62, "positions_angstrom": {"O": [[6.27, 4.96, 7.94], [11.35, 4.36, 3.91], [1.81, 9.21, 8.24], [0.71, 7.0, 4.47], [7.9, 1.19, 5.98], [10.07, 7.4, 5.97], [6.5, 4.21, 3.26], [10.83, 8.06, 9.19], [8.54, 1.57, 9.62], [11.25, 3.9, 8.76], [3.94, 4.65, 2.51], [2.63, 8.05, 5.94], [5.44, 0.41, 6.07], [9.49, 1.75, 0.36], [0.59, 11.27, 7.14], [5.26, 8.22, 1.47], [11.15, 1.22, 9.96], [1.44, 0.73, 0.2], [1.67, 3.86, 7.27], [9.62, 11.0, 10.74], [10.15, 0.06, 5.56], [7.8, 7.54, 1.49], [4.05, 0.52, 0.62], [8.38, 4.23, 0.01], [6.51, 3.36, 9.95], [4.26, 4.67, 9.63], [1.55, 2.69, 10.1], [3.25, 1.87, 6.39], [6.4, 1.35, 8.28], [9.61, 3.68, 2.12], [6.02, 2.95, 6.2], [0.96, 0.51, 4.69], [6.88, 9.52, 3.14], [10.32, 9.04, 0.79], [5.82, 5.37, 1.09], [1.15, 6.65, 7.71], [8.35, 0.02, 3.58], [1.36, 4.96, 1.36], [11.5, 2.15, 6.57], [10.41, 6.87, 2.41], [2.15, 11.28, 2.38], [8.13, 10.45, 1.11], [1.3, 5.23, 10.32], [8.47, 5.71, 4.26], [0.52, 7.24, 0.38], [3.96, 4.44, 6.83], [8.95, 6.47, 8.87], [10.85, 4.85, 6.47], [2.77, 2.21, 2.03], [6.46, 6.07, 10.23], [8.48, 8.72, 10.53], [0.22, 2.32, 2.62], [3.0, 7.51, 3.32], [3.04, 6.61, 0.18], [6.32, 1.02, 11.01], [3.5, 7.1, 8.26], [9.72, 6.71, 11.38], [5.5, 2.69, 1.29], [6.16, 6.9, 3.41], [1.49, 9.55, 4.2], [2.43, 3.76, 4.72], [1.87, 0.07, 9.35], [6.02, 5.49, 5.45], [6.26, 0.31, 2.01], [9.62, 2.25, 4.28], [10.97, 3.81, 11.39], [3.27, 11.07, 7.25], [3.41, 11.4, 4.64]], "Si": [[9.68, 0.96, 10.58], [5.63, 4.46, 6.58], [11.61, 0.6, 5.99], [2.6, 0.79, 1.32], [9.1, 9.78, 0.02], [6.93, 1.83, 9.74], [2.84, 3.39, 6.17], [1.11, 1.11, 10.31], [5.53, 1.14, 0.82], [9.5, 7.57, 9.92], [6.9, 5.57, 4.09], [1.55, 6.04, 0.22], [11.62, 3.64, 7.17], [1.97, 11.07, 3.96], [5.41, 4.1, 2.05], [10.58, 3.08, 3.27], [8.97, 0.87, 4.81], [10.64, 7.46, 0.96], [6.49, 1.47, 6.67], [0.38, 3.82, 10.19], [9.6, 3.36, 0.56], [1.95, 8.0, 4.45], [5.88, 4.77, 9.49], [3.84, 0.37, 6.07], [7.42, 10.91, 2.48], [2.26, 7.85, 7.49], [1.87, 10.8, 8.0], [6.59, 8.12, 2.38]], "Zr": [[10.48, 6.21, 4.33], [10.59, 6.66, 7.61], [1.75, 3.67, 2.83], [4.08, 6.7, 1.88], [2.77, 5.35, 8.61], [7.57, 6.01, 0.18]]}}, "density": {"method": "The volume that VASP's r²SCAN+rVV10 gave after the learned potential's quench.", "known_error": "It was 4% from the measured density (root mean square) in 45 oxide glasses and dense films.", "g_per_cm3": 2.56}, "thermal_conductivity": {"method": "Calculated by the harmonic theory of Allen and Feldman, in r²SCAN+rVV10 without spin, by our plane-wave PAW DFT code. That relaxed the cell's atoms again at its volume, to 0.003 eV/Å, and found its force constants by perturbation theory, at 500 eV and Γ. They were interpolated to 4×4×4 wavevectors, with the long-ranged forces of the Born charges. A mode's diffusivity sums its couplings to the others by the heat flux, and we gave that sum's delta function a Gaussian's standard deviation of 1.4 meV, which is four spacings of the lower half of the modes. The modes have Bose–Einstein statistics, and the structure is frozen at every temperature. Anharmonicity, the long free paths of sound waves, any electrons' heat and a film's interfaces are left out.", "known_error": "It usually reads low, and it failed its check on films. For about 55 bulk oxide glasses at room temperature, it gave a median 0.8 of the measured value, and 0.65 to 1.1 for eight in ten. About a quarter of those were measured as diffusivities, which we multiplied by our own heat capacities. For 19 oxide and nitride films the median was 0.8 too, but that range was 0.5 to 1.6, and it predicted the changes between one laboratory's films no better than assuming none. In–Zn and In–Ga–Zn oxides read 0.45 to 0.75, and no oxide of Hf or Zr could be checked. Other temperatures are nearly unchecked, and the cold values can be much lower still, as Si₃N₄'s was at 100 K.", "at_300_k_w_per_m_k": 0.826, "along_x_y_and_z_at_300_k_w_per_m_k": [0.767, 0.72, 0.992], "by_temperature_w_per_m_k": {"100 K": 0.451, "150 K": 0.601, "200 K": 0.702, "250 K": 0.773, "300 K": 0.826, "400 K": 0.899, "500 K": 0.945, "600 K": 0.975}}, "dielectric_response": {"method": "Perturbation theory in r²SCAN+rVV10 by our DFT code, on a shifted 2×2×2 mesh, with the ions' part from the harmonic modes at Γ. One soft mode can dominate that part in a cell.", "known_error": "These weren't themselves checked against measurements. In 356 oxide cells both constants were a median 2% above those of a method in VASP, whose static constant erred by about 25% against measured oxides. That one was 1.6 to 1.8 times too high for five of nine films with much La or Zr, and only 0.4 to 0.6 of the four highest measured constants, those of Nb₂O₅, SrTa₂O₆, LaLuO₃ and a bismuth borate.", "electronic_dielectric_constant": 2.37, "static_dielectric_constant": 5.23, "mean_born_charges_e": {"O": -1.73, "Si": 3.29, "Zr": 4.29}}, "run_times": ["r²SCAN+rVV10 relaxation, perturbation theory with a field and Allen–Feldman sums in our DFT code (102 atoms): 646 s on 16 vCPUs (AMD EPYC)."]}